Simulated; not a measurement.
{"formula": "PdGeSe3", "space_group": "C2/m", "property": "large polarons", "method": {"name": "r²SCAN+rVV10, by Fröhlich's model and Feynman's solution of it, from the band masses, the Born charges and the vibrations at Γ, with the response to a field in r²SCAN", "program": "dft", "known_error": "In our tests on six simple semiconductors and halides, the electrons' coupling lay within 20% of the value that follows from measurements in five (listed by Devreese, arXiv:cond-mat/0004497) and was half of it in CuCl (whose measured phonon we took from memory), and holes, edges of d or f bands and compounds of Pb, Bi or Po weren't tested."}, "notes": ["Spin–orbit coupling is left out. Where an edge is made of the levels of Se, other than s levels, it can change that carrier's mass severalfold, and the other values change with the mass.", "Masses are in electron masses, at the polar phonons' energy from each band edge, and α is the Fröhlich coupling. The model leaves out short-range forces, which can trap a carrier whatever its α.", "Here k is in the reciprocal vectors of the cell that is given."], "caution": "Some of these results are doubtful; see the notes after them.", "values": {"electron_frohlich_coupling": 0.14, "electron_polaron_binding_meV": 4.0, "electron_polaron_mass_m_e": 0.36, "hole_frohlich_coupling": 0.246, "hole_polaron_binding_meV": 7.2, "hole_polaron_mass_m_e": 1.1, "mean_longitudinal_polar_phonon_meV": 29}, "structure": {"cell": {"a": 14.754, "b": 3.635, "c": 9.47, "beta": 105.66}, "sites": [["Pd", "4i", 0.1146, 0, 0.4709], ["Ge", "4i", 0.4139, 0, 0.1922], ["Se", "4i", 0.1306, 0, 0.9727], ["Se", "4i", 0.3179, 0, 0.3577], ["Se", "4i", 0.42, 0, 0.7094]], "relaxed_in": "r²SCAN+rVV10", "starting_structure": "a calculated one from the Open Quantum Materials Database"}, "ground_state": {"method": "r²SCAN+rVV10", "program": "dft", "energy_above_hull_meV_per_atom": 0, "magnetic_order": "none"}, "notes_on_the_results": {"notes": ["ε∞ is 9.13 and ε₀ is 10.1, and 1/ε∞ − 1/ε₀, as a mean over directions, is 0.0101. The longitudinal polar modes that screen most lie between 14 and 38 meV.", "Electrons, at a point near k = (0.04, 0.23, 0.48): the conductivity mass is 0.35, and α uses ⟨√m⟩² = 0.39. Summed over the polar modes, α is 0.14, and with a mean phonon of 29 meV the length √(ħ/2mω) is 18.5 Å. The polaron is bound by 4.0 meV, and its mass is 0.36. With the band's anisotropy, the coupling is taken to add to the polaron's mass as α = 0.16 would in a round band. By direction and band, the masses run from about 0.25 to 1.1 or more, so one mass stands for them only roughly.", "Holes, at the zone-boundary point k = (0, 0, 0.5): the conductivity mass is 1.1, and α uses ⟨√m⟩² = 1.2. Summed over the polar modes, α is 0.25, and with a mean phonon of 29 meV the length √(ħ/2mω) is 10.5 Å. The polaron is bound by 7.2 meV, and its mass is 1.1. With the band's anisotropy, the coupling is taken to add to the polaron's mass as α = 0.28 would in a round band. By direction and band, the masses run from about 0.52 to 1.9 or more, so one mass stands for them only roughly.", "With so narrow a calculated gap, ε∞ and a light band's mass can be far off, and the polarons' values with them.", "The remaining notes are on the crystal's structure and ground state.", "The crystal's relaxation moved far from the starting structure.", "At its size, the gap in r²SCAN+rVV10 is typically 20 to 40% too narrow, by our tests, and can be under half the real one."]}, "run_times": {"this_property": ["r²SCAN+rVV10 finite-difference Γ-point phonons with their ground state (10 atoms, 120 k-points): 1.9 min on 16 vCPUs (AMD EPYC).", "r²SCAN DFPT permittivity and Born charges with their ground state (10 atoms, 120 k-points, further k-points of its own for the field's response): 43 s on 16 vCPUs (AMD EPYC).", "r²SCAN+rVV10 single point with band energies, 2 runs (10 atoms, 60 k-points): 12 s (bands at 105 k-points) and 19 s (bands at 393 k-points) on 16 vCPUs (AMD EPYC).", "r²SCAN+rVV10 single point with band energies, 2 runs (10 atoms, 60 k-points): 5 s (bands at 1 k-point) and 6 s (bands at 11 k-points) on 4 vCPUs (AMD EPYC).", "Together these used 50 vCPU-minutes."]}}